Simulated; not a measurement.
{"formula": "MgV2Ga4", "space_group": "I4/mmm", "property": "plasma frequency and Fermi velocity", "method": {"name": "r²SCAN", "program": "The DFT code and BoltzTraP2 26.3.1", "known_error": "In our tests on 28 metals, its plasma frequencies missed the measured ones by 13% in the median and were mostly too high, most of all in the magnets Fe and FeSn, at 1.7 and 2.6 times the measured."}, "notes": ["BoltzTraP2 interpolated the bands from 236 irreducible k-points. The sums over the Fermi surface are at 300 K, without spin–orbit coupling. The plasma frequency is Drude's, unscreened. All electrons are taken to have one mean free path λ, which isn't calculated. Correlations that make electrons heavier are left out.", "These are the figures of the magnetic order that is given, and can change much with that order.", "The remaining notes are on the crystal's structure and ground state.", "r²SCAN can give a metal moments that are too large, or that the real one lacks, and can choose the wrong order."], "structure": {"cell": {"a": 6.473, "c": 5.301}, "sites": [["Mg", "2a", 0, 0, 0], ["V", "4d", 0, 0.5, 0.25], ["Ga", "8h", 0.2972, 0.2972, 0]], "relaxed_in": "r²SCAN", "starting_structure": "a calculated one, made by putting other elements into a structure from the Materials Project or the Crystallography Open Database and relaxing it with the learned potential PET-OMat"}, "values": {"plasma_frequency_eV": 2.2, "rms_fermi_velocity_1e5_m_per_s": 4.07, "resistivity_times_mean_free_path_1e-16_ohm_m2": 44.5, "lowest_plasma_frequency_eV": 1.99, "highest_plasma_frequency_eV": 2.29, "resistivity_times_mean_free_path_along_best_axis_1e-16_ohm_m2": 42.8, "resistivity_times_mean_free_path_along_worst_axis_1e-16_ohm_m2": 45.4}, "ground_state": {"method": "r²SCAN", "program": "dft", "energy_above_hull_meV_per_atom": 0, "magnetic_order": "antiferromagnetic"}, "notes_on_the_results": {"notes": ["The plasma frequency is 2.29 eV in the ab plane and 1.99 along c, with a root mean square of 2.20. On their own k-mesh, these sums have 0.18 states per eV and atom at the Fermi level.", "The resistivity times λ is 45.4 × 10⁻¹⁶ Ω m² in the ab plane and 42.8 along c, with a harmonic mean of 44.5."]}, "run_times": {"this_property": ["r²SCAN single point with band energies, 5 runs (14 atoms, 384 k-points, spin-polarised): from 18 s (bands at 42 k-points) to 37 s (bands at 320 k-points) on 16 vCPUs (AMD EPYC), summing to 2.3 min.", "BoltzTraP2, band interpolation and Boltzmann transport, 3 runs (14 atoms, 12 bands): from 4 s (100 irreducible k-points) to 5 s (236 irreducible k-points) on 4 vCPUs (Intel Xeon), summing to 14 s.", "Together these used 38 vCPU-minutes."]}}